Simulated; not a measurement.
{"formula": "K3Ta2MoO9", "space_group": "C2/m", "property": "refractive index and optical absorption", "method": {"name": "r²SCAN+U by independent particles, moved to HSE06's gap, without excitons, local fields, phonons or spin–orbit coupling", "program": "dft", "known_error": "We have no test on magnets, and in our tests on 54 other crystals with direct gaps over 1.2 eV, it missed the refractive index measured below the gap by 3% on average."}, "notes": ["In a magnet one shift for all transitions is crude, and those within an ion's own shell, which colour many such crystals, are missing.", "Spin–orbit coupling, which is left out, may change the gap and this spectrum.", "The onsets share the error of HSE06's gap. In our one test on a magnet of a 4d or 5d metal HSE06's gap was about 2 eV wider than the measured one, and in 44 magnetic insulators of 3d metals it missed by 0.7 eV on average.", "The remaining notes are on the crystal's structure and ground state.", "The gap in r²SCAN+U may be too narrow, but a U on Mo or W can also open a gap in a crystal that is really a metal.", "r²SCAN+U can choose the wrong magnetic order, or give one to a crystal that really has none.", "A U can give moments to a compound with one d electron that really has none, as it does the metal SrVO₃, and VO₂, whose ions really pair.", "With a U, an order of the d orbitals can distort a crystal far more than it really does."], "caution": "Some of these results are doubtful; see the notes after them.", "values": {"refractive_index_at_long_wavelengths": 2.32, "electronic_permittivity": 5.36, "refractive_index_at_589_nm": 2.51, "refractive_index_at_589_nm_by_polarisation": {"at 36° from a": 2.47, "at 37° from c": 2.49, "at 7° from b": 2.57}, "birefringence_at_long_wavelengths": 0.033, "birefringence_at_589_nm": 0.103, "abbe_number": null, "onset_of_direct_absorption_at_1_per_μm_eV": 2.69, "onset_above_band_gap_eV": 1.75, "onset_of_direct_absorption_at_10_per_μm_eV": 2.76, "direct_absorption_at_589_nm_per_μm": 0.063, "efficiency_of_an_ideal_solar_cell_0.5_μm_thick_by_direct_absorption_percent": 3.9}, "structure": {"cell": {"a": 9.732, "b": 5.643, "c": 6.897, "beta": 90.43}, "sites": [["K", "2a", 0, 0, 0], ["K", "4i", 0.3336, 0, 0.3345], ["Ta", "4i", 0.3359, 0, 0.8329], ["Mo", "2c", 0, 0, 0.5], ["O", "2b", 0, 0.5, 0], ["O", "4e", 0.25, 0.25, 0], ["O", "4i", 0.1567, 0, 0.6633], ["O", "8j", 0.0879, 0.2532, 0.3333]], "relaxed_in": "r²SCAN+U (U = 2.7 eV on Mo)", "starting_structure": "a calculated one from the Alexandria database"}, "ground_state": {"method": "r²SCAN+U", "program": "dft", "energy_above_hull_meV_per_atom": 32, "magnetic_order": "antiferromagnetic"}, "notes_on_the_results": {"notes": ["Every transition is moved up by 0.33 eV, which makes the least direct gap 0.95 eV, as in HSE06. That is also its band gap, to within 0.02 eV.", "The transition across r²SCAN+U's least direct gap is forbidden or nearly so: its Kane energy 2|p|²/m is under 0.01 eV. The first transition at that point whose mean Kane energy is 1 eV or more lies 2.10 eV higher.", "Direct absorption that is under 1 per μm, but can still matter in a thick piece, begins at the least direct gap of 0.95 eV.", "Some polarisation reaches 1 per μm at 2.66 eV, and at 2.79 eV all of them do, a spread of 0.13 eV. The first polarisation lies at 24° from b and the last at 39° from a, 87° apart.", "Up to 8 eV, the mean ε₂, smoothed by 0.1 eV, has 5 peaks, of which the lowest in energy and the most prominent are 3.3 at 2.9 eV, 4.9 at 4.6 eV, 4.5 at 5.6 eV and 5.2 at 6.6 eV.", "Light of 589 nm lies above the direct gap, so the index there is the real part of a complex one, which we haven't tested and which can change fast with the wavelength. The mean index rises by 0.2831 from 656 to 486 nm, for an Abbe number of 5.3, which doesn't count, since the crystal absorbs at or near those wavelengths.", "Sunlight (AM1.5G) offers 51.5 mA/cm² above the band gap of 0.94 eV, of which a film 500 nm thick on a mirror, with no reflection at its front, absorbs 7.0. With only the radiative loss of a perfect absorber with that gap, a film's efficiency would be 3.9%.", "HSE06 can hold up moments and open a false gap in a compound of a 4d or 5d metal that is really a metal, as many ruthenates and molybdates are.", "The remaining notes are on the crystal's structure and ground state.", "The crystal's relaxation began in space group P-3m1 with 15 atoms in the primitive cell, and didn't keep that symmetry."]}, "run_times": {"this_property": ["HSE06 single point with band energies, 2 runs (30 atoms, 24 k-points, bands at 9 k-points, spin-polarised): 2.6 to 4.7 min each on 16 vCPUs (Intel Xeon).", "PBEsol+U single point, 2 runs (30 atoms, 8 k-points, spin-polarised): 38 to 51 s each on 4 vCPUs (Intel Xeon).", "PBEsol+U search for the lowest filling of the orbitals (30 atoms, 8 k-points, spin-polarised, light settings): 2.7 min on 4 vCPUs (Intel Xeon).", "r²SCAN+U single point with independent-particle optics (30 atoms, 120 k-points, 235 bands, k·p interpolation between the k-points, spin-polarised): 3.2 min on 16 vCPUs (Intel Xeon).", "r²SCAN+U single point with independent-particle optics (30 atoms, 120 k-points, 1 k-point for the optics, 68 empty bands, spin-polarised): 3.3 min on 16 vCPUs (Intel Xeon).", "Together these used 3.9 vCPU-hours."]}}